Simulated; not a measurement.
{"formula": "RuSi", "space_group": "Immm", "property": "band gap", "method": {"name": "HSE06, without phonons or spin–orbit coupling", "program": "dft", "known_error": "In our tests HSE06 closed several narrow gaps, of up to 0.3 eV, and an optical one of 0.75 eV. A zero can also be false where the real crystal has a lower symmetry."}, "values": {"band_gap_eV": 0.0}, "measured": ["Measured on RuSi (P213): band gap 0.26 eV (electrical transport)."], "structure": {"cell": {"a": 2.939, "b": 4.988, "c": 7.247}, "sites": [["Ru", "4i", 0, 0, 0.2909], ["Si", "4g", 0, 0.2436, 0]], "relaxed_in": "r²SCAN", "starting_structure": "a calculated one from the Alexandria database"}, "ground_state": {"method": "r²SCAN", "program": "dft", "energy_above_hull_meV_per_atom": 45, "band_gap_eV": 0.0, "magnetic_order": "none"}, "notes_on_the_results": {"notes": ["The remaining notes are on the crystal's structure and ground state.", "The crystal lies 45 meV per atom above another structure of this formula, one from the Materials Project in space group P2_13."]}, "run_times": {"this_property": ["HSE06 single point with band energies (4 atoms, 324 k-points, bands at 7 k-points): 45 s on 16 vCPUs (AMD EPYC)."]}}